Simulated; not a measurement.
{"material": "A monolayer of SiGeSe₂ (Si and Se above, Ge and Se below), of SnS's type", "series": ["Monolayers of SnS's type, with X and Se above, Ge and Se below: the element X changes", "Monolayers of SnS's type, with Si and Se above, X and Se below: the element X changes", "Monolayers of SnS's type, with Si and X above, Ge and X below: the element X changes", "Monolayers of SnS's type, with Si and X above, Ge and Se below: the element X changes", "Monolayers of SnS's type, with Si and Se above, Ge and X below: the element X changes"], "method": "Plane-wave PAW DFT in VASP, with static nuclei and a dipole correction, for a free-standing layer. It's relaxed in r²SCAN+rVV10 at 600 eV and 10×10 k-points, and everything is relaxed again in each of r²SCAN, PBEsol and LDA. In PBEsol and LDA, in which some of its forms have small gaps, the energies of its path and forms are instead from single points on those structures, with 20×20 k-points. The polar form's lattice is relaxed. HSE06 gives single points on the r²SCAN+rVV10 structures, at 350 eV and 8×8 k-points. Levels are generalised Kohn–Sham ones, on the mesh and the lines of symmetry, or for HSE06 on its mesh and at the main method's edges and valleys. Spin–orbit coupling is left out unless it's named, and starts with spin were tried in r²SCAN+rVV10. The layer's type of structure is assumed, and it may never have been made in that form. The polar form is tested by shaking it and relaxing it again without symmetry, in one cell. A reversal is the same in every cell, on the polar form's lattice. Its path is a climbing-image elastic band without symmetry, by way of the lowest of several forms that lie midway between the polarities. Any other of those that lies under that band's top gets a band too, and the lowest top, to within 1%, is the barrier. It's tested for a lower way beside it, by its curvatures or, if it's a midway form, by a shake. HSE06's barrier is only the highest of its energies at the summits and wells of r²SCAN+rVV10's path, and not its own saddle's. Real layers switch by nuclei and moving walls, so the barrier gives no coercive field or Curie temperature. The FFT grids are set by hand, so that compared runs share them, and VASP warns wherever one is under its accurate size.", "definitions": "The layer has two puckered planes, in a rectangular cell of 4 atoms. Its polar shift is the metals' along x (armchair), against the chalcogens that they face across the layer. The polarisation is the dipole per area, from Berry phases on the straight way from no shift, and the effective charge is a metal's share of that dipole over the shift. The potential's step is the electrostatic potential in the vacuum above less that below, and so is positive where the dipole points up. An electron's vacuum level is that much higher below than above. The barrier is the top of the path over the polar form, with that form's lattice held. A free lattice could instead turn its polar axis by way of the form with the shift along the diagonal, which lies far lower.", "known_errors": ["Against measurements, r²SCAN+rVV10's mean absolute error, as a share of their mean, is 0.4% for lattice constants (16 values; 8% in changes between like cases, with 15 of 16 the right way; mark met); 21% for polar displacements in the types of NbOI₂ and CuInP₂S₆ (8 values, mostly too low; 33% in changes between like cases, with 5 of 5 the right way; mark missed); 5% for the metals' pairing in NbOI₂'s type (3 values, mostly too high; 16% in changes between like cases, with 3 of 3 the right way; mark met); and it's right on whether one cell is polar, antipolar or centred for 17 of 17 compounds (mark met). The marks are our own, and were set beforehand. Nearly all those measurements are of bulk crystals, and some at room temperature. They don't include the lattices of SnS, SnSe, GeS or GeSe, on which the methods differ far more.", "Polarisations and barriers weren't checked against measurements. In an early sample of these monolayers, r²SCAN+rVV10's barriers differ from the RPA's by 4.6% (4 cases, mostly above, and 8% at worst). A barrier depends steeply on the lattice. Repeats with other shakes and four times the search found no lower form, and moved the relaxed barriers by up to 0.2 meV a cell in SnS, GeSe and In₂Se₃, and 2.5 meV (0.9%) in CuInP₂S₆.", "In an early sample, Quantum ESPRESSO differs from VASP by 0.1% (2 cases, mostly below, and 0.8% at worst) in the polarisation, and 3.0% (2 cases, and 47% at worst) in the barrier. Each such percentage is the sum of the differences' sizes over the sum of the values'. A later case can differ by more than the sample's worst.", "Band edges and gaps weren't checked against measurements. These methods' gaps, HSE06's included, are usually under a free layer's quasiparticle gap."], "doubts": ["Some of these results are doubtful; see the notes after them."], "verdict": {"r²SCAN+rVV10": "The polar form is a local minimum.", "r²SCAN": "The polar form is a local minimum.", "PBEsol": "The polar form is a local minimum.", "LDA": "The polar form is a local minimum.", "methods_agree_on_whether_it_has_a_stable_polar_form": "yes", "lower_forms": "Another form, listed below or met on the path of reversal, lies under it by at least 304 meV a cell in r²SCAN+rVV10, 245 meV a cell in r²SCAN, 272 meV a cell in PBEsol and 229 meV a cell in LDA."}, "form_relaxed_from_a_polar_start": {"r²SCAN+rVV10": {"lattice_A": [4.766, 3.638], "thickness_A": 2.58, "polar_shift_A": 0.682}, "r²SCAN": {"lattice_A": [4.865, 3.635], "thickness_A": 2.59, "polar_shift_A": 0.735}, "PBEsol": {"lattice_A": [4.052, 3.876], "thickness_A": 2.58, "polar_shift_A": 0.283}, "LDA": {"lattice_A": [4.01, 3.851], "thickness_A": 2.56, "polar_shift_A": 0.27}, "r²SCAN+rVV10_bonds_A": ["Ge: 2 Se at 2.53, 1 Se at 2.54, 2 Se at 3.53", "Si: 1 Se at 2.45, 2 Se at 2.46, 2 Se at 3.61"], "polarisation_pC_per_m": {"r²SCAN+rVV10": 558.0, "r²SCAN": 564.0, "PBEsol": 339.0, "LDA": 338.0, "HSE06": 555.0}, "effective_charge_e": {"r²SCAN+rVV10": 4.4, "r²SCAN": 4.2, "PBEsol": 5.9, "LDA": 6.0, "HSE06": 4.4}, "potential's_step_V": {"r²SCAN+rVV10": -0.505, "r²SCAN": -0.516, "PBEsol": -0.353, "LDA": -0.32, "HSE06": -0.526}, "gap_eV": {"r²SCAN+rVV10": 1.538, "r²SCAN": 1.675, "PBEsol": 0.599, "PBEsol with spin–orbit coupling": 0.568, "LDA": 0.565, "HSE06": 1.898}, "valence_and_conduction_edges_against_the_vacuum_above_eV": {"r²SCAN+rVV10": [-5.417, -3.878], "r²SCAN": [-5.509, -3.834], "PBEsol": [-4.286, -3.687], "PBEsol with spin–orbit coupling": [-4.271, -3.702], "LDA": [-4.381, -3.817], "HSE06": [-5.614, -3.716]}, "their_places": {"r²SCAN+rVV10": ["0.76 of the way from Γ to X", "0.77 of the way from Γ to Y"], "PBEsol with spin–orbit coupling": ["0.75 of the way from Γ to X", "0.81 of the way from Γ to Y"], "HSE06": ["0.76 of the way from Γ to X", "0.77 of the way from Γ to Y"]}}, "other_forms'_energies_on_that_lattice_meV_per_cell": {"with no polar shift": {"r²SCAN+rVV10": 890.49, "r²SCAN": 1041.93, "PBEsol": 59.31, "LDA": 52.06, "HSE06": 896.77}, "with the shift turned along y": {"r²SCAN+rVV10": 872.02, "r²SCAN": 1010.01, "PBEsol": 44.15, "LDA": 38.03}, "with the cell's two metals shifted opposite ways": {"r²SCAN+rVV10": 290.58, "r²SCAN": 288.36, "PBEsol": "relaxes to the polar form", "LDA": "relaxes to the polar form"}, "relaxed from a start with the two planes slid opposite ways, and the metals close together between the chalcogens": {"r²SCAN+rVV10": -304.21, "r²SCAN": -245.11, "PBEsol": -271.68, "LDA": -229.18}}, "other_forms'_energies_on_their_own_lattices_meV_per_cell": {"with no polar shift": {"r²SCAN+rVV10": 213.78, "r²SCAN": 257.92, "PBEsol": 34.3, "LDA": 31.38}, "with the shift along the diagonal": {"r²SCAN+rVV10": 131.67, "r²SCAN": 164.73, "PBEsol": 12.17, "LDA": 10.99}}, "reversal_with_the_lattice_held": {"barrier_meV_per_cell": {"r²SCAN+rVV10": 686.65, "r²SCAN": 771.68, "PBEsol": 44.15, "LDA": 38.03, "HSE06": 689.36}, "methods_agree_that_the_top_is_above_the_polar_form": "yes", "route": {"r²SCAN+rVV10": "Relaxed along its whole length. At its top the upper and lower metals' shifts are −0.01 and −0.46 Å along x, and their mean is 0.24 Å along y.", "r²SCAN": "Relaxed along its whole length. At its top the upper and lower metals' shifts are −0.05 and −0.48 Å along x, and their mean is 0.29 Å along y.", "PBEsol": "By the form with the shift turned along y, which is its top to within 0.5 meV.", "LDA": "By the form with the shift turned along y, which is its top to within 0.5 meV."}, "r²SCAN+rVV10_path": {"distance_over_all_atoms_A": [0.0, 0.23, 0.55, 0.85, 1.13, 1.39, 1.74, 2.0, 2.27, 2.51], "energy_meV_per_cell": [0.0, 78.2, 490.9, 434.1, 319.0, 450.1, 686.6, 481.9, 135.3, -0.1], "polar_shift_A": [0.68, 0.58, 0.36, 0.15, 0.06, -0.03, -0.23, -0.42, -0.57, -0.68], "bonds_at_the_top_A": ["Ge: 1 Se at 2.48, 2 Se at 2.59, 2 Se at 3.44", "Si: 1 Se at 2.38, 1 Se at 2.67, 1 Se at 2.80, 1 Se at 3.26, 1 Se at 3.37"], "largest_force_left_at_the_top_eV_per_A": 0.016}}, "other_forms_in_larger_cells": {"search": "The learned potential PET-MAD relaxed 96 shaken starts in cells of 1×1, 2×1, 1×2, 3×1 and 2×2, on the polar form's lattice. r²SCAN+rVV10 then roughly relaxed its lowest other forms, which can lead back to one that is listed above.", "r²SCAN+rVV10": [{"cell": "2×2", "energy_over_the_polar_form_meV_per_cell": -85.0, "space_group_within_0.1_A": "P1", "size_of_its_step_V": 0.41, "thickness_A": 3.51}, {"cell": "2×2", "energy_over_the_polar_form_meV_per_cell": -5.0, "space_group_within_0.1_A": "P1", "size_of_its_step_V": 0.15, "thickness_A": 3.36}]}, "r²SCAN+rVV10_structure_relaxed_from_a_polar_start": {"cell_A": [[4.7655, 0.0, 0.0], [0.0, 3.6383, 0.0], [0.0, 0.0, 17.0]], "fractional_positions": {"Si": "0.1163 0.0000 0.5758", "Ge": "0.6178 0.5000 0.4241", "Se": "0.4634 0.5000 0.5673; 0.9843 0.0000 0.4367"}}, "notes_on_the_results": {"doubts": ["In r²SCAN+rVV10 and r²SCAN the Berry phase can't be followed from no shift, as when the gap closes on the way. A polarisation is then given only if its last points are smooth, on the smallest branch that points the way in which it grows.", "In r²SCAN+rVV10 and r²SCAN the gap closes with no polar shift or at the top, so those energies depend more on the k-mesh.", "In PBEsol and LDA the form with slid planes has little or no gap, so its energy depends more on the k-mesh."]}, "run_times": ["r²SCAN+rVV10 relaxation in VASP, 11 runs (4 atoms): 138 to 1,383 s each on 16 vCPUs (AMD EPYC, Intel Xeon).", "r²SCAN+rVV10 single point and bands in VASP (4 atoms): 265 s on 32 vCPUs (AMD EPYC).", "r²SCAN+rVV10 relaxation in VASP (4 atoms): 912 s on 8 vCPUs (AMD EPYC).", "r²SCAN+rVV10 elastic band in VASP, 3 runs (4 atoms): 642 to 2,015 s each on 32 vCPUs (AMD EPYC, Intel Xeon).", "r²SCAN+rVV10 Berry phases in VASP (4 atoms): 637 s on 32 vCPUs (AMD EPYC).", "r²SCAN relaxation in VASP, 10 runs (4 atoms): 132 to 1,785 s each on 16 vCPUs (AMD EPYC, Intel Xeon).", "r²SCAN single point and bands in VASP (4 atoms): 102 s on 32 vCPUs (Intel Xeon).", "r²SCAN relaxation in VASP (4 atoms): 626 s on 8 vCPUs (Intel Xeon).", "r²SCAN elastic band in VASP, 3 runs (4 atoms): 462 to 2,002 s each on 32 vCPUs (AMD EPYC).", "r²SCAN Berry phases in VASP (4 atoms): 375 s on 32 vCPUs (AMD EPYC).", "PBEsol relaxation in VASP, 8 runs (4 atoms): 159 to 770 s each on 8 vCPUs (AMD EPYC, Intel Xeon).", "PBEsol single point and bands in VASP (4 atoms): 81 s on 16 vCPUs (AMD EPYC).", "PBEsol single point and bands with spin–orbit coupling in VASP (4 atoms): 346 s on 32 vCPUs (AMD EPYC).", "PBEsol relaxation in VASP, 2 runs (4 atoms): 285 to 336 s each on 16 vCPUs (AMD EPYC, Intel Xeon).", "PBEsol elastic band in VASP (4 atoms): 495 s on 32 vCPUs (Intel Xeon).", "PBEsol Berry phases in VASP (4 atoms): 283 s on 16 vCPUs (AMD EPYC).", "PBEsol single points in VASP, 8 runs (4 atoms): 73 to 206 s each on 16 vCPUs (AMD EPYC).", "PBEsol single points in VASP, 5 runs (4 atoms): 66 to 155 s each on 32 vCPUs (AMD EPYC, Intel Xeon).", "LDA relaxation in VASP, 8 runs (4 atoms): 139 to 701 s each on 8 vCPUs (AMD EPYC, Intel Xeon).", "LDA single point and bands in VASP (4 atoms): 71 s on 16 vCPUs (AMD EPYC).", "LDA relaxation in VASP, 2 runs (4 atoms): 269 to 314 s each on 16 vCPUs (AMD EPYC).", "LDA elastic band in VASP (4 atoms): 431 s on 32 vCPUs (AMD EPYC).", "LDA Berry phases in VASP (4 atoms): 328 s on 16 vCPUs (AMD EPYC).", "LDA single points in VASP, 8 runs (4 atoms): 63 to 152 s each on 16 vCPUs (AMD EPYC, Intel Xeon).", "LDA single points in VASP, 5 runs (4 atoms): 56 to 77 s each on 32 vCPUs (Intel Xeon).", "HSE06 single point in VASP, 5 runs (4 atoms): 431 to 562 s each on 32 vCPUs (AMD EPYC, Intel Xeon).", "r²SCAN+rVV10 single points with spin in VASP, 2 runs (4 atoms): 497 to 562 s each on 16 vCPUs (AMD EPYC, Intel Xeon).", "HSE06 Berry phases in VASP (4 atoms): 763 s on 16 vCPUs (AMD EPYC).", "a search for other forms with the learned potential PET-MAD (16 atoms): 86 s on 16 vCPUs (AMD EPYC).", "r²SCAN+rVV10 relaxation in VASP, 2 runs (16 atoms): 612 to 908 s each on 32 vCPUs (AMD EPYC, Intel Xeon).", "r²SCAN+rVV10 single points in VASP (16 atoms): 187 s on 32 vCPUs (AMD EPYC)."]}